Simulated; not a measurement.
{"formula": "Ag3AuIn3O8", "space_group": "P-1", "property": "orbital make-up of the electronic states", "method": {"name": "r²SCAN, with Löwdin's projections of the states", "program": "our DFT code", "known_error": "In our tests on 61 crystals, our DFT code and VASP agreed within 0.05 eV on a centre and 1 point on a share nine times in ten, but another choice of orbitals often changes a share by 10 to 60% of itself, and typically moves a centre by 0.1 eV, or by 0.3 for an early metal's d and 0.7 for a metal's p."}, "notes": ["Our DFT code projects the states on free atoms' orbitals, made orthogonal by Löwdin's method, and our own script averages over energy, so counts and shares are approximate.", "A shell's centre is the mean energy of the middle 80% of its filled states, over all its element's atoms, and its marks are the means around their 10% and 90% points. Its count includes its share of the bonds, so a formally empty shell has one too.", "What a shell has below the lowest energy that is counted, as in the 2s bands of N, O and F, is left out, so its count can be short.", "Energies are from the valence-band top, and states are counted down to −12 eV, or −17 for In 5s. A shell may have gaps between its marks, so its centre is a mean and needn't be a level. Weight in a distant band can pull a mark far out, and the centre too.", "The shares of the highest filled and the lowest empty state are means over any states that are degenerate with them. Those within 0.3 eV can differ, since a flatter band nearby can outweigh that state.", "The rest of the states lies in shells that aren't named, such as most elements' outer s, or in no orbital, as between the atoms. Most metals' empty p shells aren't projected on, so their neighbours' counts and shares take in part of that weight.", "These states are calculated without spin–orbit coupling, which would split Au 5d and In 5p.", "The remaining notes are on the crystal's structure and ground state.", "The gap of an oxide of Zn, Cd, In or tetravalent Sn in r²SCAN is often half the real one.", "r²SCAN can choose the wrong magnetic order, or give one to a crystal that really has none."], "structure": {"cell": {"a": 6.477, "b": 6.549, "c": 7.147, "alpha": 64.81, "beta": 67.85, "gamma": 60.78}, "sites": [["Ag", "1a", 0, 0, 0], ["Ag", "1c", 0, 0.5, 0], ["Ag", "1d", 0.5, 0, 0], ["Au", "1g", 0, 0.5, 0.5], ["In", "1b", 0, 0, 0.5], ["In", "1f", 0.5, 0, 0.5], ["In", "1h", 0.5, 0.5, 0.5], ["O", "2i", 0.1099, 0.6033, 0.6677], ["O", "2i", 0.1308, 0.0818, 0.681], ["O", "2i", 0.3518, 0.3939, 0.3475], ["O", "2i", 0.3733, 0.89, 0.3285]], "relaxed_in": "r²SCAN", "starting_structure": "a calculated one from the Alexandria database"}, "values": {"filled_shells": {"Ag 4d": {"electrons_per_atom": 9.7, "centre_eV": -2.79, "lower_mark_eV": -4.4, "upper_mark_eV": -1.3}, "Au 5d": {"electrons_per_atom": 8.6, "centre_eV": -4.91, "lower_mark_eV": -6.9, "upper_mark_eV": -1.7}, "In 5s": {"electrons_per_atom": 0.6, "centre_eV": -5.46, "lower_mark_eV": -6.8, "upper_mark_eV": -2.8}, "In 5p": {"electrons_per_atom": 0.7, "centre_eV": -3.94, "lower_mark_eV": -6.3, "upper_mark_eV": -1.7}, "O 2p": {"electrons_per_atom": 4.9, "centre_eV": -3.33, "lower_mark_eV": -6.2, "upper_mark_eV": -1.1}}, "shares_within_0.3_eV_of_the_valence_band_top_percent": {"O 2p": 44, "Ag 4d": 34, "Au 5d": 10, "In 5p": 1, "the rest": 12}, "shares_within_0.3_eV_of_the_conduction_band_bottom_percent": {"O 2p": 53, "Au 5d": 30, "Ag 4d": 5, "In 5p": 3, "the rest": 8}, "shares_of_the_highest_filled_state_percent": {"Ag 4d": 48, "O 2p": 37, "Au 5d": 1, "the rest": 14}, "shares_of_the_lowest_empty_state_percent": {"O 2p": 50, "Au 5d": 31, "Ag 4d": 6, "In 5p": 4, "the rest": 9}}, "ground_state": {"method": "r²SCAN", "program": "our DFT code", "energy_above_hull_meV_per_atom": 113, "magnetic_order": "antiferromagnetic"}, "notes_on_the_results": {"notes": ["The remaining notes are on the crystal's structure and ground state.", "The crystal's relaxation began in space group C2/m with 15 atoms in the primitive cell, and didn't keep that symmetry."]}, "run_times": {"this_property": ["Our DFT code, r²SCAN single point with density of states (30 atoms, 60 k-points, 432-point k-mesh for the density of states, spin-polarised): 19 min on 16 vCPUs (AMD EPYC)."]}}